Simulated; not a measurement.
{"formula": "Hf3Zr5N2", "space_group": "Ibam", "property": "orbital make-up of the electronic states", "method": {"name": "r²SCAN, with Löwdin's projections of the states", "program": "our DFT code", "known_error": "In our tests on 61 crystals, our DFT code and VASP agreed within 0.05 eV on a centre and 1 point on a share nine times in ten, but another choice of orbitals often changes a share by 10 to 60% of itself, and typically moves a centre by 0.1 eV, or by 0.3 for an early metal's d and 0.7 for a metal's p."}, "notes": ["Our DFT code projects the states on free atoms' orbitals, made orthogonal by Löwdin's method, and our own script averages over energy, so counts and shares are approximate.", "A shell's centre is the mean energy of the middle 80% of its filled states, over all its element's atoms, and its marks are the means around their 10% and 90% points. Its count includes its share of the bonds, so a formally empty shell has one too.", "What a shell has below the lowest energy that is counted, as in the 2s bands of N, O and F, is left out, so its count can be short.", "Energies are from the Fermi level, and states are counted down to −12 eV. A shell may have gaps between its marks, so its centre is a mean and needn't be a level. Weight in a distant band can pull a mark far out, and the centre too.", "Densities of states are of both spins, and are converged to about 5%, except beside narrow peaks and in dips. Those at the Fermi level are averaged over about 0.1 eV, so beside a steep edge they take in its tail.", "The rest of the states lies in shells that aren't named, such as most elements' outer s, or in no orbital, as between the atoms. Most metals' empty p shells aren't projected on, so their neighbours' counts and shares take in part of that weight.", "These states are calculated without spin–orbit coupling, which would split Hf 5d."], "structure": {"cell": {"a": 8.707, "b": 13.241, "c": 6.514}, "sites": [["Hf", "4a", 0, 0, 0.25], ["Hf", "8j", 0.2442, 0.3754, 0], ["Zr", "4b", 0.5, 0, 0.25], ["Zr", "8g", 0, 0.2407, 0.25], ["Zr", "8j", 0.2437, 0.6243, 0], ["N", "8j", 0.0032, 0.882, 0]], "relaxed_in": "r²SCAN", "starting_structure": "a calculated one from the Alexandria database"}, "values": {"filled_shells": {"Hf 5d": {"electrons_per_atom": 2.7, "centre_eV": -1.95, "lower_mark_eV": -5.3, "upper_mark_eV": -0.4}, "Zr 4d": {"electrons_per_atom": 3.0, "centre_eV": -1.52, "lower_mark_eV": -4.2, "upper_mark_eV": -0.3}, "N 2p": {"electrons_per_atom": 4.1, "centre_eV": -5.02, "lower_mark_eV": -6.2, "upper_mark_eV": -2.8}}, "states_at_the_fermi_level_per_eV_per_atom": 0.83, "mean_states_per_eV_per_atom_in_ranges_from_the_fermi_level": {"−1.5 to 0 eV": 0.93, "−0.3 to 0 eV": 0.73, "0 to 0.3 eV": 0.89, "0 to 1.5 eV": 0.81}, "shares_at_the_fermi_level_percent": {"Zr 4d": 59, "Hf 5d": 27, "N 2p": 2, "the rest": 11}, "states_at_the_fermi_level_per_eV_per_atom_of_its_element": {"Hf 5d": 0.74, "Zr 4d": 0.98, "N 2p": 0.1}}, "ground_state": {"method": "r²SCAN", "program": "our DFT code", "energy_above_hull_meV_per_atom": 110, "magnetic_order": "none"}, "notes_on_the_results": {"notes": ["Within 1.5 eV of the Fermi level the density of states, per eV and atom and averaged over about 0.1 eV, is highest (1.18) at −0.70 eV. Within 1.5 eV of the Fermi level it is lowest (0.64) at +0.95 eV."]}, "run_times": {"this_property": ["Our DFT code, r²SCAN single point with density of states (20 atoms, 7×7×7 k-mesh, 13×13×13 k-mesh for the density of states): 2.5 min on 16 vCPUs (AMD EPYC)."]}}